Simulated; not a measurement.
{"formula": "NiW0.75Mo0.25O4", "space_group": "P2/c", "property": "random alloy", "of": {"alloy": "NiW1-xMoxO4", "x": 0.25}, "method": {"name": "r²SCAN+U (U = 2.4 eV on Ni, 3 eV on W and 2.7 eV on Mo) on a special quasirandom cell of 96 atoms, at 0 K and without the entropy of mixing; the gap is HSE06's without spin–orbit coupling, from that cell's highest filled level to its lowest empty one", "program": "The DFT code, and icet 4.0 for the arrangement", "known_error": "In our tests on 44 magnetic insulators of 3d metals, HSE06 missed the measured gap, mostly an edge of absorption, by 0.7 eV on average, and was usually too wide."}, "notes": ["The gap is that of one small arrangement, whose outermost levels may lie on a few atoms, so it can differ in a larger cell.", "In our tests two codes' mixing energies differed by up to 1.3 meV per atom, which here would be 0.04 eV in the interaction parameter.", "r²SCAN+U can choose the wrong magnetic order for an end member, or give one to a crystal that really has none.", "The cell holds only 4 Mo atoms, so it is a rough stand-in for a random alloy.", "The distances are means over each shared site's 6 nearest atoms.", "The formation energy is relative to Ni's fitted energy, W's fitted energy, Mo's fitted energy and O₂'s fitted energy."], "structure": {"cell": {"a": 4.607, "b": 5.676, "c": 4.906, "beta": 89.8}, "sites": [["Ni", "2e", 0, 0.1589, 0.25], [{"W": 0.75, "Mo": 0.25}, "2f", 0.5, 0.6813, 0.25], ["O", "4g", 0.2421, 0.1225, 0.5962], ["O", "4g", 0.2805, 0.392, 0.0677]], "relaxed_in": "r²SCAN+U", "starting_structure": "one between the relaxed NiWO4 and NiMoO4, both begun in the structure of NiWO4, which is a measured one from the Crystallography Open Database"}, "values": {"band_gap_eV": 3.62, "mixing_energy_meV_per_atom": -0.1, "interaction_parameter_eV_per_shared_site": -0.004, "formation_energy_eV_per_atom": -1.891, "net_spin_moment_μB_per_atom": 0.0, "mean_sizes_of_spin_moments_in_atomic_spheres_μB": {"Ni": 1.7}, "density_g_per_cm3": 7.37, "volume_Å3_per_atom": 10.69, "volume_above_vegards_law_percent": -0.1, "mean_nearest_neighbour_distances_Å": {"W–O": 1.94, "Mo–O": 1.94}}, "ground_state": {"method": "r²SCAN+U", "program": "dft", "energy_above_hull_meV_per_atom": 0}, "notes_on_the_results": {"notes": ["The cell's spins were started in the antiferromagnetic order that was found for NiWO4. No other start was tried, so a lower state may exist, and a real alloy's spins may be disordered. The mixing energy is taken from each end member's own lowest state, which for NiMoO4 is antiferromagnetic.", "The structure is the supercell's average, in NiWO4's symmetry, and the atoms lie up to 0.04 Å from its sites. A learned potential took the relaxation's first steps, and DFT finished it."]}, "run_times": {"this_property": ["r²SCAN+U single point, 27 runs: from 8 s (12 atoms, 72 k-points, light settings) to 84 s (24 atoms, 150 k-points, spin-polarised) on 4 vCPUs, summing to 8.4 min.", "r²SCAN+U single point, 16 runs (spin-polarised): from 7 s (24 atoms, 36 k-points, light settings) to 7.4 min (96 atoms, 4×4×4 k-mesh) on 16 vCPUs (AMD EPYC), summing to 10 min.", "r²SCAN+U relaxation (12 atoms, 72 k-points, spin-polarised, 7 steps): 41 s on 4 vCPUs (Intel Xeon Platinum 8488C).", "r²SCAN+U relaxation, 2 runs (spin-polarised): 13 s (12 atoms, 72 k-points, 7 steps) and 4.7 min (96 atoms, 12 k-points, 6 steps) on 16 vCPUs (AMD EPYC).", "r²SCAN+U single point with band energies, 3 runs (24 atoms, spin-polarised): from 61 s (150 k-points, bands at 26 k-points) to 69 s (24 k-points, bands at 15 k-points) on 4 vCPUs, summing to 3.3 min.", "r²SCAN+U single point with band energies, 6 runs (spin-polarised): from 25 s (24 atoms, 150 k-points, bands at 30 k-points) to 14 min (96 atoms, 4×4×4 k-mesh, bands at 36 k-points) on 16 vCPUs (AMD EPYC), summing to 41 min.", "r²SCAN+U+SOC single point with band energies (24 atoms, 24 k-points, bands at 15 k-points): 99 s on 16 vCPUs (AMD EPYC).", "The learned potential PET-OMat, first guess at the structure, which DFT may not use (12 atoms): 9 s on 4 vCPUs (AMD EPYC).", "The learned potential PET-OMat, relaxations of the shaken end members, with the choice of their supercell (96 atoms): 41 s on 4 vCPUs (AMD EPYC).", "icet and the learned potential PET-OMat, search for a special quasirandom structure, and its relaxation to start DFT from (96 atoms): 40 s on 4 vCPUs (AMD EPYC).", "HSE06 single point with band energies (96 atoms, 8 k-points, bands at 2 k-points, spin-polarised): 9.3 min on 32 vCPUs (AMD EPYC).", "Together these used 21 vCPU-hours.", "Of these, the runs added for a random alloy's supercell (methods run: r²SCAN+U, a learned potential, HSE06) used 21 vCPU-hours.", "A calculation may also rest on runs that weren't added for it.", "Its runs, timed or not, include those on its pure end members."]}}